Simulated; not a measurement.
{"formula": "BiInTe3", "space_group": "P2_1/m", "property": "infrared spectrum", "method": {"name": "r²SCAN+rVV10, from the harmonic vibrations at Γ and the Born charges, with the response to a field in r²SCAN", "program": "dft", "known_error": "In our tests of r²SCAN on 200 measured infrared and Raman lines of 41 crystals, half of the frequencies were within 1.6% and nine in ten within 7%, soft ones worst, but no intensity was compared with a measurement."}, "notes": ["By symmetry, the optical modes are 10Ag + 5Bg, seen in Raman spectra alone; and 4Au + 8Bu, seen in infrared spectra alone.", "Only a few kinds of bond are examined in naming a mode's motion, so it may also stretch others.", "The lines are at their harmonic, transverse frequencies. Stability away from Γ wasn't calculated. Intensities are areas, averaged over directions and for a mole of the formula as it's written. A relative one has the largest as 100, and is null where symmetry forbids the line. Brackets give the direction of the field that is absorbed. Only the main shares of the kinetic energy are given.", "The remaining notes are on the crystal's structure and ground state.", "The ground state's two gaps alone don't show whether spin–orbit coupling has inverted the bands.", "Without spin–orbit coupling, the gap in r²SCAN+rVV10 of a compound of Pb, Bi or Po can be far wider than the real one, as it is in PbTe and Bi₂Te₃.", "With spin–orbit coupling a gap in r²SCAN+rVV10 is usually too narrow, unless the bands are inverted, so it needn't be nearer the real one than the gap without."], "caution": "Some of these results are doubtful; see the notes after them.", "structure": {"cell": {"a": 8.136, "b": 4.28, "c": 11.215, "beta": 89.6}, "sites": [["Bi", "2e", 0.2075, 0.25, 0.4351], ["In", "2e", 0.4416, 0.25, 0.8756], ["Te", "2e", 0.0151, 0.25, 0.6734], ["Te", "2e", 0.5078, 0.25, 0.6381], ["Te", "2e", 0.7371, 0.25, 0.0193]], "relaxed_in": "r²SCAN+rVV10", "starting_structure": "a calculated one from the Alexandria database"}, "values": {"infrared_active_lines": 12, "strongest_line_cm-1": 80, "its_intensity_km_per_mol": 349, "total_intensity_km_per_mol": 990, "highest_polar_longitudinal_frequency_cm-1": 203, "lines": [{"frequency_cm-1": 13, "symmetry": "Au (∥ b)", "relative_intensity": 0, "raman_active": false, "kinetic_energy": "Te 49%, In 32%, Bi 19%"}, {"frequency_cm-1": 17, "symmetry": "Bu (⊥ b)", "relative_intensity": 7, "raman_active": false, "kinetic_energy": "Te 43%, Bi 29%, In 28%"}, {"frequency_cm-1": 26, "symmetry": "Bg", "relative_intensity": null, "raman_active": true, "kinetic_energy": "Te 61%, Bi 39%"}, {"frequency_cm-1": 29, "symmetry": "Ag", "relative_intensity": null, "raman_active": true, "kinetic_energy": "Te 56%, In 25%, Bi 19%"}, {"frequency_cm-1": 38, "symmetry": "Bu (⊥ b)", "relative_intensity": 3, "raman_active": false, "kinetic_energy": "Te 66%, Bi 20%"}, {"frequency_cm-1": 42, "symmetry": "Ag", "relative_intensity": null, "raman_active": true, "kinetic_energy": "Bi 48%, Te 40%"}, {"frequency_cm-1": 51, "symmetry": "Bg", "relative_intensity": null, "raman_active": true, "kinetic_energy": "Te 51%, In 48%"}, {"frequency_cm-1": 61, "symmetry": "Au (∥ b)", "relative_intensity": 5, "raman_active": false, "kinetic_energy": "Te 91%"}, {"frequency_cm-1": 66, "symmetry": "Ag", "relative_intensity": null, "raman_active": true, "kinetic_energy": "Te 50%, Bi 35%"}, {"frequency_cm-1": 69, "symmetry": "Bg", "relative_intensity": null, "raman_active": true, "kinetic_energy": "Te 76%, Bi 23%"}, {"frequency_cm-1": 80, "symmetry": "Bu (⊥ b)", "relative_intensity": 100, "raman_active": false, "kinetic_energy": "Te 60%, Bi 40%"}, {"frequency_cm-1": 85, "symmetry": "Ag", "relative_intensity": null, "raman_active": true, "kinetic_energy": "Te 77%, In 23%"}, {"frequency_cm-1": 90, "symmetry": "Bg", "relative_intensity": null, "raman_active": true, "kinetic_energy": "Te 63%, Bi 37%"}, {"frequency_cm-1": 91, "symmetry": "Ag", "relative_intensity": null, "raman_active": true, "kinetic_energy": "Te 77%, Bi 22%"}, {"frequency_cm-1": 98, "symmetry": "Au (∥ b)", "relative_intensity": 44, "raman_active": false, "kinetic_energy": "Te 57%, Bi 43%"}, {"frequency_cm-1": 100, "symmetry": "Ag", "relative_intensity": null, "raman_active": true, "kinetic_energy": "Te 60%, Bi 28%"}, {"frequency_cm-1": 108, "symmetry": "Bu (⊥ b)", "relative_intensity": 25, "raman_active": false, "kinetic_energy": "Te 81%"}, {"frequency_cm-1": 112, "symmetry": "Bu (⊥ b)", "relative_intensity": 3, "raman_active": false, "kinetic_energy": "Te 95%"}, {"frequency_cm-1": 121, "symmetry": "Ag", "relative_intensity": null, "raman_active": true, "kinetic_energy": "Te 53%, In 46%", "motion": "stretches In–Te"}, {"frequency_cm-1": 132, "symmetry": "Bu (⊥ b)", "relative_intensity": 6, "raman_active": false, "kinetic_energy": "Te 58%, Bi 41%"}, {"frequency_cm-1": 132, "symmetry": "Ag", "relative_intensity": null, "raman_active": true, "kinetic_energy": "Te 67%, Bi 32%"}, {"frequency_cm-1": 135, "symmetry": "Ag", "relative_intensity": null, "raman_active": true, "kinetic_energy": "Te 84%"}, {"frequency_cm-1": 136, "symmetry": "Au (∥ b)", "relative_intensity": 29, "raman_active": false, "kinetic_energy": "In 51%, Te 49%", "motion": "stretches In–Te"}, {"frequency_cm-1": 139, "symmetry": "Bg", "relative_intensity": null, "raman_active": true, "kinetic_energy": "In 51%, Te 49%", "motion": "stretches In–Te"}, {"frequency_cm-1": 161, "symmetry": "Bu (⊥ b)", "relative_intensity": 27, "raman_active": false, "kinetic_energy": "Te 53%, In 47%", "motion": "stretches In–Te"}, {"frequency_cm-1": 193, "symmetry": "Bu (⊥ b)", "relative_intensity": 35, "raman_active": false, "kinetic_energy": "In 64%, Te 36%", "motion": "stretches In–Te"}, {"frequency_cm-1": 209, "symmetry": "Ag", "relative_intensity": null, "raman_active": true, "kinetic_energy": "In 65%, Te 35%", "motion": "stretches In–Te"}]}, "ground_state": {"method": "r²SCAN+rVV10", "program": "dft", "energy_above_hull_meV_per_atom": 109, "magnetic_order": "none"}, "notes_on_the_results": {"notes": ["The Born charges, as means over directions and each element's atoms, are 4.32 for Bi, 2.59 for In and −2.30 for Te. A line's dipole needn't follow from the mean Born charges, since their principal values run from 1.28 to 7.26 for Bi, from 1.10 to 4.13 for In and from −3.91 to −0.87 for Te.", "The lowest vibration at Γ, at 13 cm⁻¹, is too near zero to tell whether the crystal would distort.", "Spin–orbit coupling more than halves the gap in r²SCAN+rVV10, so these values, which leave it out, may be far off.", "The remaining notes are on the crystal's structure and ground state.", "Started from a learned potential's guess instead, DFT relaxes the crystal into another form, with space group P2_1/m and 39.40 Å³ per atom, which is 39 meV per atom lower.", "Another structure of this formula, one built by analogy in space group P2_1/m too but with its atoms arranged differently, lies 77 meV per atom below the crystal."]}, "run_times": {"this_property": ["r²SCAN+rVV10 finite-difference Γ-point phonons with their ground state, 2 runs (10 atoms): 3.1 min (120 k-points) and 7.4 min (396 k-points) on 16 vCPUs (AMD EPYC).", "r²SCAN DFPT permittivity and Born charges with their ground state (10 atoms, 120 k-points, further k-points of its own for the field's response): 6.1 min on 16 vCPUs (Intel Xeon).", "Together these used 4.4 vCPU-hours."]}}